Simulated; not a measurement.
{"formula": "ZnInAsTe", "space_group": "R3m", "property": "core-level shift in X-ray photoemission", "of": {"line": "As 3d", "reference": "arsenic, in space group 166"}, "method": {"name": "r²SCAN without spin–orbit coupling, with a core electron taken out of one atom in a supercell of 64 atoms, and the valence electrons relaxed (ΔSCF). Our own script subtracts the reference crystal's result", "program": "VASP 6.6.1, with our DFT code and pydefect 0.10.1 for a charged supercell's images", "known_error": "In our tests on 31 lines of mostly covalent crystals with a gap and no oxygen or halogen, it missed the measured shifts by 0.3 eV on average, usually too high, and by about 0.9 in diamond, AlN and ZnS, while in ionic oxides most shifts were about 1 eV too high."}, "notes": ["The hole leaves the supercell charged. The screening part includes a correction of +0.16 eV for its periodic images, with the electrons' permittivity of 10.0 to 10.3 that our DFT code gives in r²SCAN.", "Counted from the valence band's top, as the known error's measurements of such crystals are too, a shift tells as much of that top as of the atom's charge. Counted from the Fermi level, as most spectra are, the line would lie higher by up to that top's real distance from the conduction band. The top is r²SCAN's, whose error differs between kinds of state, so a small shift between two crystals with unlike tops may be the functional's.", "If the valence band's top is mainly of the p states of Te, spin–orbit coupling would raise it, and the shift with it, by tenths of an eV.", "A positive shift is a higher binding energy than the reference's. The initial-state part is from the level's depth in the ground state, and the screening part is positive where the hole is screened less well than in the reference. Satellites, vibrations and surfaces are left out.", "The level's depth is from the crystal's own cell, and the screening part from two runs of the supercell with the same settings, with the hole and without. There the hole's atom is a species of its own, and the others may have softer PAW files.", "The reference was calculated at its measured structure.", "The remaining notes are on the crystal's structure and ground state.", "Without spin–orbit coupling, a narrow gap in r²SCAN+rVV10 of a compound of Sb, Te, Hg or Tl can be too wide as well as too narrow.", "With spin–orbit coupling a gap in r²SCAN+rVV10 is usually too narrow, so it needn't be nearer the real one than the gap without."], "caution": "Some of these results are doubtful; see the notes after them.", "values": {"binding_energy_from_the_valence_band_top_eV": 40.07, "binding_energy_shift_eV": -1.63, "initial_state_part_eV": -1.86, "screening_part_eV": 0.24, "counted_from": "the valence band's top", "reference_counted_from": "the Fermi level"}, "structure": {"cell": {"a": 4.303, "c": 21.095}, "sites": [["Zn", "3a", 0, 0, 0], ["In", "3a", 0, 0, 0.4875], ["As", "3a", 0, 0, 0.1149], ["Te", "3a", 0, 0, 0.6227]], "relaxed_in": "r²SCAN+rVV10", "starting_structure": "a calculated one, made by putting other elements into a structure from the Materials Project or the Crystallography Open Database and relaxing it with the learned potential PET-OMat"}, "ground_state": {"method": "r²SCAN+rVV10", "program": "our DFT code", "energy_above_hull_meV_per_atom": 10, "magnetic_order": "none"}, "notes_on_the_results": {"notes": ["In the supercell of the reference, arsenic, the hole raises the Fermi level by 0.2 eV, so these energies may all be too low by up to that much."]}, "run_times": {"this_property": ["Our DFT code, r²SCAN DFPT permittivity and Born charges with their ground state (4 atoms, 256 k-points, 256-point k-mesh for the density and further k-points of its own for the field's response): 95 s on 4 vCPUs (AMD EPYC).", "pydefect, image-charge correction: 2 s on 4 vCPUs (Intel Xeon).", "Its runs, timed or not, include those on its reference."]}}